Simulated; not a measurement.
{"formula": "Pd8ZnBi2", "space_group": "C2/m", "property": "optical response and colour of a metal", "method": {"name": "r²SCAN", "program": "dft", "known_error": "In our tests on 21 metals, its reflectance near 633 nm missed the measured one by 4 percentage points in the median, but by 19 to 28 in copper, TiN and AuAl₂, and in an earlier test by 38 in VN."}, "notes": ["The spectrum is that of independent particles, without local fields or spin–orbit coupling. The free electrons' damping isn't calculated, but taken as 0.1 eV. The transitions between bands are smeared by 0.1 eV, and their lifetimes, which would smooth peaks and dips, are left out.", "A reflectance is a flat surface's at normal incidence, and the colour is that of its mirror reflection in daylight. They and ε are means over polarisations. The film is free-standing and has that mean ε, and the sunlight is AM1.5G. The sphere is far smaller than the wavelength, and a value for a range is a mean over photon energy.", "The lowest plasmon is taken as the first energy at which ε₁ rises through zero with an ε₂ under 2, or under 5 if that zero is sharp."], "values": {"unscreened_plasma_energy_of_free_electrons_eV": 3.96, "least_unscreened_plasma_energy_over_polarisations_eV": 3.61, "polarisation_of_plasmon_and_onset": "in the direction in which the crystal conducts best", "lowest_plasmon_eV": null, "interband_onset_eV": null, "reflectance_percent": {"450 nm": 56, "550 nm": 59, "633 nm": 61, "650 nm": 61}, "permittivity_at_633_nm": {"ε1": -6.6, "ε2": 20}, "interband_ε2": {"0.5 eV": 97, "0.75 eV": 59, "1 eV": 39, "1.25 eV": 33, "1.5 eV": 28, "2 eV": 20, "3 eV": 12, "5 eV": 6.1}, "plasmonic_quality_−ε1/ε2_at_633_nm": 0.32, "colour_CIELAB": {"L*": 81, "a*": 0, "b*": 3, "C*": 3}, "sunlight_absorbed_by_an_opaque_piece_percent": 36, "daylight_through_a_10_nm_film_percent": 24, "width_of_hyperbolic_range_eV": 0.0, "absorption_of_a_small_sphere_in_water_um2_per_um3": {"400 to 700 nm": 17, "700 to 1350 nm": 4.6}, "mean_interband_ε2_from_800_to_2500_nm": 47}, "structure": {"cell": {"a": 14.852, "b": 4.182, "c": 6.257, "beta": 107.62}, "sites": [["Pd", "4i", 0.0818, 0, 0.4401], ["Pd", "4i", 0.166, 0, 0.9225], ["Pd", "4i", 0.3533, 0, 0.8004], ["Pd", "4i", 0.4681, 0, 0.2465], ["Zn", "2a", 0, 0, 0], ["Bi", "4i", 0.2988, 0, 0.335]], "relaxed_in": "r²SCAN", "starting_structure": "a calculated one from the Alexandria database"}, "ground_state": {"method": "r²SCAN", "program": "dft", "energy_above_hull_meV_per_atom": 51, "magnetic_order": "none"}, "notes_on_the_results": {"notes": ["The free electrons' plasma energy is 3.96 eV (4.2 at 46° from a, 4.1 along b and 3.6 at 28° from c). The plasmon is given for light polarised in the direction in which the crystal conducts best. That polarisation's ε₁ first rises through zero at 9.71 eV, but with an ε₂ of 2.7 that is too damped to count as a plasmon. With such a loss a zero counts only if its width is under a fifth of its energy, and this one's width is more than that energy. That polarisation has no plasmon up to 24 eV.", "For light polarised in the direction in which the crystal conducts best, the ε₂ of the transitions between bands is already over 1 at 0.3 eV, the lowest energy that is looked at, so no onset is given.", "At 633 nm, depending on the polarisation, the reflectance runs from 59 to 63%, a contrast of 4 points.", "The absorption of a small sphere of it in water has no strong, clear peak between 0.5 and 5 eV, but rises to 78 μm² per μm³ by 5 eV. The sphere's plasmon needs ε₁ near −3.5 and a small ε₂.", "From 7.53 eV to 8 eV, the highest that is looked at, ε₁ is negative for one polarisation and positive for another. But to count as hyperbolic it has to be larger in size than ε₂ in both, and no such range is 0.05 eV wide. Within that stretch it comes nearest at 7.99 eV, where ε is −0.23 + 3.7i at 46° from c and 0.26 + 3.4i along b."]}, "run_times": {"this_property": ["r²SCAN single point with independent-particle optics (11 atoms, 360 k-points, 180-point k-mesh for the optics, 191 bands, k·p interpolation between the k-points): 54 s on 16 vCPUs (AMD EPYC)."]}}